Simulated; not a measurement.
{"formula": "V2Fe3Ge2", "space_group": "R3m", "property": "elastic stiffness", "method": {"name": "r²SCAN, from the stresses under strains of about 1% with the atoms relaxed, at 0 K", "program": "dft", "known_error": "In our tests of r²SCAN on semiconductors and insulators without moments, the bulk modulus was typically 6% from the measured one (167 crystals), and the shear modulus 4%, mostly too high (57)."}, "notes": ["The constants are the independent ones, in Voigt's notation, with x along a and y in the plane of a and b.", "The first three moduli are a polycrystal's, as Hill's means of Reuss's and Voigt's bounds, and they give the sound speeds and the Debye temperature. The hydrostatic bulk modulus is a single crystal's, in the limit of zero pressure. The minimum conductivity is Cahill's estimate of what vibrations alone would carry in the same solid fully disordered, at high temperature, and isn't the crystal's.", "An elastically stable crystal can still have unstable vibrations.", "The remaining notes are on the crystal's structure and ground state.", "r²SCAN puts the magnetic metals Cr, Fe and Co too low in energy beside many of their compounds, so one that has been made can seem unstable, most of all where that element is among its competing phases.", "In an intermetallic compound, boride, carbide or silicide of a transition metal, the gap in r²SCAN can be too wide as well as too narrow."], "values": {"bulk_modulus_GPa": 227, "shear_modulus_GPa": 121, "young_modulus_GPa": 309, "poisson_ratio": 0.27, "elastically_stable": true, "elastic_constants_GPa": {"C11": 400, "C12": 151, "C13": 136, "C33": 395, "C44": 113, "C14": 2.5}, "density_g_per_cm3": 7.99, "hydrostatic_bulk_modulus_GPa": 227, "bulk_modulus_bounds_GPa": [227, 227], "shear_modulus_bounds_GPa": [121, 122], "universal_anisotropy_index": 0.02, "bulk_over_shear_modulus": 1.87, "young_moduli_along_x_y_z_GPa": [323, 323, 327], "linear_compressibilities_along_x_y_z_per_TPa": [1.43, 1.43, 1.55], "longitudinal_sound_speed_km_per_s": 6.98, "transverse_sound_speed_km_per_s": 3.9, "mean_sound_speed_km_per_s": 4.34, "debye_temperature_K": 560, "minimum_lattice_thermal_conductivity_W_per_m_K": 1.5}, "structure": {"cell": {"a": 3.95, "c": 19.142}, "sites": [["V", "3a", 0, 0, 0], ["V", "3a", 0, 0, 0.4904], ["Fe", "3a", 0, 0, 0.1226], ["Fe", "3a", 0, 0, 0.6177], ["Fe", "3a", 0, 0, 0.8707], ["Ge", "3a", 0, 0, 0.2522], ["Ge", "3a", 0, 0, 0.7414]], "relaxed_in": "r²SCAN", "starting_structure": "a calculated one from the Open Quantum Materials Database"}, "ground_state": {"method": "r²SCAN", "program": "dft", "energy_above_hull_meV_per_atom": 86, "magnetic_order": "none"}, "run_times": {"this_property": ["r²SCAN relaxation in a fixed cell for the elastic constants, 4 runs (7 atoms, 17×17×17 k-mesh): from 6.8 min (6 steps) to 7.6 min (5 steps) on 16 vCPUs (AMD EPYC), summing to 29 min."]}}